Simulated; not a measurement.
{"formula": "LiHfSbS4", "space_group": "Imma", "property": "refractive index and optical absorption", "method": {"name": "r²SCAN by independent particles, moved to HSE06's gap, without excitons, local fields, phonons or spin–orbit coupling", "program": "dft", "known_error": "In our tests on 54 crystals with direct gaps over 1.2 eV, it missed the refractive index measured below the gap by 3% on average, while Abbe numbers were about a quarter too high, and absorption near the edge was often only half the measured."}, "notes": ["If p, d or f levels of Sb form a band edge, spin–orbit coupling mixes them, which can brighten a weak or forbidden transition, though not one that parity forbids, and can shrink the spread between polarisations.", "The onsets share the error of HSE06's gap. In our tests on 150 semiconductors to which it gave 1 to 4 eV, HSE06 missed the measured gap by 0.3 eV on average, and was up to about 1 eV too narrow in ionic ones.", "Coordinates of k are in the reciprocal axes of the conventional cell."], "caution": "Some of these results are doubtful; see the notes after them.", "structure": {"cell": {"a": 7.47, "b": 7.731, "c": 11.082}, "sites": [["Li", "4e", 0, 0.25, 0.6257], ["Hf", "4c", 0.25, 0.25, 0.25], ["Sb", "4a", 0, 0, 0], ["S", "8h", 0, 0.0215, 0.2447], ["S", "8i", 0.2468, 0.25, 0.4785]], "relaxed_in": "r²SCAN", "starting_structure": "a calculated one from the Alexandria database"}, "values": {"refractive_index_at_long_wavelengths": 2.93, "electronic_permittivity": 8.6, "refractive_index_at_589_nm": 3.8, "refractive_index_at_589_nm_by_polarisation": {"along a": 3.95, "along b": 3.56, "along c": 3.87}, "birefringence_at_long_wavelengths": 0.122, "birefringence_at_589_nm": 0.392, "abbe_number": null, "onset_of_direct_absorption_at_1_per_μm_eV": 2.07, "onset_above_band_gap_eV": 0.82, "onset_of_direct_absorption_at_10_per_μm_eV": 2.28, "direct_absorption_at_589_nm_per_μm": 2.4, "efficiency_of_an_ideal_solar_cell_0.5_μm_thick_by_direct_absorption_percent": 13.4}, "ground_state": {"method": "r²SCAN", "program": "dft", "energy_above_hull_meV_per_atom": 13, "magnetic_order": "none"}, "notes_on_the_results": {"notes": ["Every transition is moved up by 0.41 eV, which makes the least direct gap 1.30 eV, as in HSE06. The band gap in HSE06 is 1.25 eV, and without phonons nothing is absorbed between the two.", "The transition across r²SCAN's least direct gap, at the zone-boundary point k = (0, 0, 1), is weak: its Kane energy 2|p|²/m is 0.04 eV, as a mean over polarisations (0.00 along a, 0.13 along b and 0.00 along c). The first transition at that point whose mean Kane energy is 1 eV or more lies 0.77 eV higher.", "Direct absorption that is under 1 per μm, but can still matter in a thick piece, begins at the least direct gap of 1.30 eV.", "Some polarisation reaches 1 per μm at 2.06 eV, and at 2.17 eV all of them do, a spread of 0.11 eV. By axis, it is first reached at 2.06 eV along a, 2.08 eV along b and 2.17 eV along c.", "Up to 8 eV, the mean ε₂, smoothed by 0.1 eV, has peaks of 12 at 2.9 eV, 11 at 4.9 eV and 8.8 at 6.5 eV.", "Light of 589 nm lies above the direct gap, so the index there is the real part of a complex one, which we haven't tested and which can change fast with the wavelength. The mean index rises by 0.3577 from 656 to 486 nm, for an Abbe number of 7.8, which doesn't count, since the crystal absorbs at or near those wavelengths.", "Sunlight (AM1.5G) offers 37.7 mA/cm² above the band gap of 1.25 eV, of which a film 500 nm thick on a mirror, with no reflection at its front, absorbs 15.7. With only the radiative loss of a perfect absorber with that gap, a film's efficiency would be 13.4%.", "The remaining notes are on the crystal's structure and ground state.", "Without spin–orbit coupling, a narrow gap in r²SCAN of a compound of Sb, Te, Hg or Tl can be too wide as well as too narrow."]}, "run_times": {"this_property": ["HSE06 single point with band energies (14 atoms, 48 k-points, bands at 3 k-points): 27 s on 16 vCPUs (Intel Xeon).", "r²SCAN single point with independent-particle optics (14 atoms, 48 k-points, 12-point k-mesh for the optics, 138 bands, k·p interpolation between the k-points): 76 s on 4 vCPUs (Intel Xeon).", "r²SCAN single point with independent-particle optics (14 atoms, 48 k-points, 1 k-point for the optics, 31 empty bands): 35 s on 4 vCPUs (Intel Xeon).", "Together these used 15 vCPU-minutes."]}}